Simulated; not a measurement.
{"formula": "Li2TaNbO6", "space_group": "R3", "property": "point defect", "of": {"defect": "Li on Nb's site"}, "method": {"name": "HSE06 supercell at one k-point, with the atoms relaxed from where r²SCAN left them after a search in PBEsol, and corrected for its size, with r²SCAN's changes of energy in a larger supercell of 190 atoms", "program": "VASP 6.6.1, with our DFT code for the band gap and the permittivities, and pydefect 0.10.1 for the correction", "known_error": "This sort of defect wasn't checked systematically, but donors' levels deeper than 0.1 eV were 0.3 eV from measured ones on average, and anion vacancies' 0.5 eV; those tests had no larger supercell and no relaxation in the hybrid."}, "notes": ["Charges from +4 to −4 were calculated, in a supercell of 80 atoms whose images lie 10.3 Å apart. There, at one mean-value k-point, away from Γ, VASP relaxed 66 defect structures with PBEsol, and then, with r²SCAN, the best at each charge that the defect held. A relaxation stops, often at its first step in the second functional, once it is predicted to gain under 4 meV more in the first or 8 meV in the second, and that gain is counted. One that runs out of steps may have up to 50 meV left. The size correction (after Kumagai and Oba) uses a static permittivity of 29 to 41 by axis.", "This Li has no valence electron left to give once the defect's charge is −4, so at 0 the further holes are on the host's atoms, some of which may have formed a new bond. Only the nearest neighbours are listed, so longer bonds may be left out.", "In such a compound of Nb and Ta, HSE06's gap may be too wide as well as too narrow, and the levels' depths err with it.", "The remaining notes are on the crystal's structure and ground state.", "In a wide-gap oxide of Ti, V, Nb, Ta, Mo or W, the gap in r²SCAN is typically 0 to 15% below the measured edge of absorption, by our tests."], "caution": "Some of these results are doubtful; see the notes after them.", "values": {"host_band_gap_eV": 5.15, "stable_charges": null, "transition_levels": [{"charges": "+3/+1", "above_valence_band_eV": null, "below_conduction_band_eV": null}, {"charges": "+1/0", "above_valence_band_eV": 1.65, "below_conduction_band_eV": 3.5}, {"charges": "0/-4", "above_valence_band_eV": 2.07, "below_conduction_band_eV": 3.08}]}, "structure": {"cell": {"a": 5.136, "c": 13.84}, "sites": [["Li", "3a", 0, 0, 0], ["Li", "3a", 0, 0, 0.4965], ["Ta", "3a", 0, 0, 0.7152], ["Nb", "3a", 0, 0, 0.2159], ["O", "9b", 0.0456, 0.3437, 0.7814], ["O", "9b", 0.0466, 0.7029, 0.2817]], "relaxed_in": "r²SCAN", "starting_structure": "an ordered model of a disordered alloy, made by putting other elements into a structure from the Materials Project or the Crystallography Open Database and relaxing it with the learned potential PET-OMat"}, "ground_state": {"method": "r²SCAN", "program": "our DFT code", "energy_above_hull_meV_per_atom": 2, "magnetic_order": "none"}, "notes_on_the_results": {"notes": ["VASP then relaxed the perfect cell and ten of the defect's structures in HSE06, on the same lattice. The perfect cell's atoms moved by up to 0.02 Å, which gained 0.12 eV, and the defect's structures were given the same moves beforehand. The valence-band top is the perfect cell's highest level, moved by r²SCAN's step from its k-point to the true top. The gap of 5.15 eV is HSE06's by our DFT code on r²SCAN's structure, plus the 0.05 eV by which relaxing widened it at the cell's k-point. These values leave out spin–orbit coupling, which narrows the ground state's gap by 0.07 eV.", "The study in r²SCAN has these doubts. The closed shell at a charge of +2 came out unstable beside a stable open one, from whose structure it wasn't started. So a lower form or spin of it may have been missed, and its energy and levels aren't settled. The hybrid started only from its structures, so a level beside a charge of +2 isn't settled here either.", "With r²SCAN, VASP also relaxed the states that are stable or nearly so in a larger supercell, of 190 atoms whose images lie 13.7 Å apart, and corrected them likewise. That changed their energies by +0.16 eV at +3, +0.16 eV at +2, +0.07 eV at +1, −0.02 eV at 0, −0.04 eV at −1, 0.00 eV at −2, 0.00 eV at −3 and +0.05 eV at −4. HSE06 wasn't run in that cell, and its energies at those charges are given the same changes.", "As the Fermi level rises through the gap, the defect's charge seems to go from +3 to +1, then 0, then −4. (+3/+1) isn't settled, and came out 0.78 eV above the valence-band top and 4.37 eV below the conduction-band bottom. It takes more than one electron at once (negative U), and there the charge +2 lies 1.11 eV higher. (+1/0) lies 1.65 eV above the valence-band top and 3.50 eV below the conduction-band bottom. (0/−4) lies 2.07 eV above the valence-band top and 3.08 eV below the conduction-band bottom. It takes more than one electron at once (negative U), and there the charge −1 lies 0.20 eV higher, −2 lies 0.76 eV higher and −3 lies 0.57 eV higher.", "Counting from the valence-band top, the study from r²SCAN's energies, in HSE06's gap of 5.10 eV on r²SCAN's structure, has (+3/+1) at 0.75 eV; (+1/0) at 1.69 eV; (0/−4) at 1.97 eV. Not all of that study's levels are settled.", "At a charge of −4, it has 6 O at 2.09 Å and 1 Li at 2.42 Å, where Nb had 6 O at 1.88 to 2.10 Å, and one Li atom has moved 1.6 Å towards the defect's site. At a charge of 0, it has 6 O at 1.87 to 2.15 Å, where Nb had 6 O at 1.88 to 2.10 Å, and lies 0.5 Å off the site, and one O atom has moved 1.8 Å off its site. At a charge of +1, with one unpaired electron and 93% of the atoms' spin on three O, it has 5 O at 1.82 to 2.16 Å, where Nb had 6 O at 1.88 to 2.10 Å (of which 1 O is now 2.27 Å away), and lies 0.7 Å off the site, and one O atom has moved 1.8 Å off its site. At a charge of +3, with one unpaired electron and 69% of the atoms' spin on three O, it has 4 O at 1.79 to 2.07 Å, where Nb had 6 O at 1.88 to 2.10 Å (of which 2 O are now 2.20 to 2.67 Å away), and lies 0.9 Å off the site, and one O atom has moved 1.7 Å off its site.", "At a charge of −2 it can rearrange, but the best such structure that was found misses being stable by 0.76 eV where it comes nearest: it has 6 O at 1.92 to 2.33 Å, where Nb had 6 O at 1.88 to 2.10 Å, and lies 0.3 Å off the site, and one Li atom has moved 1.0 Å towards the defect's site.", "At a charge of +4 the run of a structure that isn't among the stable ones in r²SCAN didn't finish soundly, and is left out.", "The defect's own relaxation in HSE06 gained 0.11 eV at +3, 0.32 eV at +2, 0.04 eV at +1, 0.06 eV at 0, 0.02 eV at −1, 0.03 eV at −2, 0.04 eV at −3 and 0.02 eV at −4.", "The following capture's numbers are only for information, and aren't settled, since one of its two states isn't counted as stable. At a charge of 0 the defect can capture an electron from the conduction-band bottom, which frees 2.88 eV. Its luminescence isn't settled, since with the atoms held the charge of −1 didn't stay on the defect, so these numbers are only for information. The atoms then move, by 8.0 amu^½ Å in mass-weighted distance, and give 2.85 eV to phonons, so the emission peaks at 0.03 eV. Of that relaxation, 0.27 eV is the correction for the cell's size, mostly for the ions' polarisation beyond it. The motion and its forces are only those within the cell. By the forces that set off that motion, the phonons' mean energy is 19 meV, and so the Huang–Rhys factor is 153. That makes the band 0.54 eV wide at half its height in the cold, and 0.92 eV at 300 K. The two states' parabolas cross 0.00 eV up, which is the classical barrier to capture without light. Any error in HSE06's gap passes into these energies. This capture is at the level (0/−1), 2.27 eV above the valence-band top and 2.88 eV below the conduction-band bottom. That isn't among the levels above, since the state at a charge of −1 misses being stable by 0.20 eV where it comes nearest. In that state, with one unpaired electron and 95% of the atoms' spin on two O, it has 5 O at 1.89 to 2.08 Å, where Nb had 6 O at 1.88 to 2.10 Å (of which 1 O is now 2.45 Å away), and lies 0.5 Å off the site, and one O atom has moved 1.0 Å off its site."]}, "run_times": {"this_property": ["Our DFT code, r²SCAN single point (10 atoms, 98 k-points): 5 s on 4 vCPUs (AMD EPYC).", "Our DFT code, HSE06 single point with band energies (10 atoms, 4×4×4 k-mesh, bands at 6 k-points): 18 s on 16 vCPUs (AMD EPYC).", "Our DFT code, r²SCAN single point with band energies (10 atoms, 6×6×6 k-mesh, bands at 4 k-points): 12 s on 4 vCPUs (Intel Xeon Platinum 8488C).", "Our DFT code, r²SCAN DFPT Γ-point phonons, permittivity and Born charges with their ground state (10 atoms, 98 k-points, further k-points of its own for the field's response): 14 s on 16 vCPUs (AMD EPYC).", "pydefect, finite-size charge corrections, 86 runs: 1 to 6 s each on 4 vCPUs, summing to 3.9 min.", "Its runs, timed or not, include those on the perfect crystal, and the semilocal search for the defect's structures."]}}